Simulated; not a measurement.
{"formula": "Li3BS3", "space_group": "Pnma", "property": "dielectric response", "method": {"name": "r²SCAN perturbation theory, at 0 K", "program": "our DFT code", "known_error": "In our tests against measurements, in r²SCAN, electronic permittivities of main-group and closed-shell compounds were typically 4% too high (65 crystals), and static ones under 20 were 4% off (85, mostly measured at room temperature)."}, "notes": ["The indices and the reflectance, at normal incidence, hold well below the gap and above the vibrations, and the polarisability is by Clausius and Mossotti's relation. A single permittivity is a mean over directions, and the single index and the reflectance follow from the mean electronic permittivity. The principal indices are listed lowest first, and the birefringence is their spread.", "Tensors have x along a and y in the plane of a and b, and a Born tensor is that of the atom at its site's listed position, with a row for each direction of the field. An element's sites are numbered in the structure's order.", "The listed frequencies are harmonic, at Γ and transverse, with each degenerate set given once. Stability away from Γ wasn't calculated.", "The remaining notes are on the crystal's structure and ground state.", "The gap in r²SCAN is typically 20 to 30% too narrow, by our tests."], "caution": "The crystal's structure or ground state is in some doubt; see the notes after the results.", "values": {"static_permittivity": 6.56, "electronic_permittivity": 3.57, "ionic_permittivity": 2.99, "refractive_index": 1.89, "principal_refractive_indices": [1.756, 1.932, 1.975], "birefringence": 0.219, "reflectance_below_the_gap": 0.095, "electronic_polarisability_Å3_per_formula_unit": 13.9, "static_permittivity_tensor": [[5.42, 0, 0], [0, 7.27, 0], [0, 0, 6.99]], "electronic_permittivity_tensor": [[3.08, 0, 0], [0, 3.9, 0], [0, 0, 3.73]], "born_charges_e": [{"site": "Li1", "mean": 1.04, "tensor": [[1.07, 0, 0.12], [0, 0.82, 0], [-0.18, 0, 1.23]]}, {"site": "Li2", "mean": 1.04, "tensor": [[1.01, -0.03, 0.03], [-0.03, 1.2, -0.35], [0.11, -0.24, 0.91]]}, {"site": "B", "mean": 1.48, "tensor": [[0.11, 0, -0.82], [0, 2.34, 0], [-0.95, 0, 1.98]]}, {"site": "S1", "mean": -1.54, "tensor": [[-1.12, 0, 0.33], [0, -1.36, 0], [0.33, 0, -2.14]]}, {"site": "S2", "mean": -1.53, "tensor": [[-1.04, -0.13, -0.16], [-0.15, -2.1, -0.31], [-0.1, -0.4, -1.45]]}], "infrared_active_frequencies_cm-1": [55, 70, 125, 133, 154, 167, 213, 231, 253, 268, 285, 293, 304, 316, 323, 328, 331, 341, 344, 348, 362, 378, 411, 446, 449, 478, 483, 819, 822, 854], "permittivity_that_each_adds": [0.01, 0.1, 0.0, 0.02, 0.06, 0.0, 0.37, 0.34, 0.0, 0.03, 0.01, 0.08, 0.02, 0.01, 0.52, 0.05, 0.0, 0.0, 0.44, 0.03, 0.6, 0.0, 0.01, 0.0, 0.0, 0.01, 0.02, 0.11, 0.12, 0.01], "other_optical_frequencies_cm-1": [74, 76, 80, 86, 90, 91, 104, 118, 129, 133, 145, 158, 167, 170, 176, 217, 218, 222, 234, 248, 263, 266, 272, 277, 278, 278, 278, 292, 310, 315, 321, 329, 338, 347, 348, 348, 349, 360, 368, 369, 382, 413, 446, 451, 476, 480, 806, 821, 830, 831, 860], "highest_polar_longitudinal_frequency_cm-1": 864}, "structure": {"cell": {"a": 8.117, "b": 10.099, "c": 6.164}, "sites": [["Li", "4c", 0.0045, 0.25, 0.0479], ["Li", "8d", 0.17, 0.5095, 0.6039], ["B", "4c", 0.3809, 0.25, 0.8824], ["S", "4c", 0.2976, 0.25, 0.1584], ["S", "8d", 0.078, 0.5939, 0.2417]], "relaxed_in": "r²SCAN", "starting_structure": "a measured one from the Crystallography Open Database"}, "ground_state": {"method": "r²SCAN", "program": "our DFT code", "energy_above_hull_meV_per_atom": 0, "magnetic_order": "none"}, "notes_on_the_results": {"notes": ["Of the 2.99 that the ions add to the mean permittivity, 0.60 comes from the vibration at 362 cm⁻¹ (kinetic energy 88% Li and 12% S), 0.52 from that at 323 cm⁻¹ (80% Li and 11% S) and 0.44 from that at 344 cm⁻¹ (81% Li and 17% S). The lowest vibration that adds 0.1 or more is at 213 cm⁻¹ (73% Li and 21% S), and adds 0.37. The polar vibrations' mean frequency, weighted by what each adds and taken over inverse squares, is 234 cm⁻¹. That leaves out those under 70 cm⁻¹, which together add only 0.01.", "The lowest optical vibration's kinetic energy is 81% S and 19% Li, and the highest one's 83% B and 16% S.", "The structure's symmetry forbids piezoelectricity.", "The remaining notes are on the crystal's structure and ground state.", "Only estimates put some other structures of this formula higher, so one may still be lower. They rest partly on a stored DFT result in ABINIT's r²SCAN, shifted by a fit to the scale of our DFT code's r²SCAN, and partly on a structure that a learned potential relaxed, and DFT didn't."]}, "run_times": {"this_property": ["Our DFT code, r²SCAN DFPT Γ-point phonons, permittivity and Born charges with their ground state (28 atoms, 24 k-points, further k-points of its own for the field's response): 48 s on 16 vCPUs (AMD EPYC)."]}}